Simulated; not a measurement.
{"formula": "Ta6RhAu", "space_group": "Pm-3", "property": "Bader charges", "method": {"name": "r²SCAN, with Bader's analysis of the density", "program": "our DFT code", "known_error": "In our tests on over 100 crystals, our DFT code's and VASP's mean charges of an element differed by 0.01 e in the median, and by about 0.3 e at most, in perchlorates, where our DFT code's match a calculation with all the electrons."}, "notes": ["A Bader charge is not an oxidation state: in a salt it's usually smaller, and in an alloy it also counts how the atoms share the space.", "Our own script averages the atoms' charges, and gives any maximum of the density on a bond between two like atoms of a non-metal or metalloid to those atoms.", "Electrons between the atoms, as in an electride, count as an atom's unless the density has a maximum there.", "The values leave out spin–orbit coupling."], "structure": {"cell": {"a": 5.173}, "sites": [["Ta", "6f", 0.2473, 0, 0.5], ["Rh", "1a", 0, 0, 0], ["Au", "1b", 0.5, 0.5, 0.5]], "relaxed_in": "r²SCAN", "starting_structure": "a calculated one, made by putting other elements into a structure from the Materials Project or the Crystallography Open Database and relaxing it with the learned potential PET-OMat"}, "values": {"mean_charges_e": {"Ta": 0.6, "Rh": -1.73, "Au": -1.88}, "mean_basin_volumes_Å3": {"Ta": 16.0, "Rh": 20.6, "Au": 22.0}}, "ground_state": {"method": "r²SCAN", "program": "our DFT code", "energy_above_hull_meV_per_atom": 27, "magnetic_order": "none"}, "run_times": {"this_property": ["Our DFT code, r²SCAN single point with Bader charges (8 atoms, 686 k-points): 25 s on 4 vCPUs (AMD EPYC)."]}}